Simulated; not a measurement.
{"formula": "Ho2Co12P7", "space_group": "P-6", "property": "plasma frequency and Fermi velocity", "method": {"name": "r²SCAN", "program": "Our DFT code and BoltzTraP2 26.3.1", "known_error": "In our tests on 28 metals, its plasma frequencies missed the measured ones by 13% in the median and were mostly too high, most of all in the magnets Fe and FeSn, at 1.7 and 2.6 times the measured."}, "notes": ["BoltzTraP2 interpolated the bands from 120 irreducible k-points. The sums over the Fermi surface are at 300 K, without spin–orbit coupling. The plasma frequency is Drude's, unscreened. All electrons are taken to have one mean free path λ, which isn't calculated. Correlations that make electrons heavier are left out.", "These are the figures of the magnetic order that is given, and can change much with that order.", "The remaining notes are on the crystal's structure and ground state.", "Ho is calculated as trivalent, with its 4f electrons held in the core, so their moment and levels are left out. Its PAW file is pslibrary's, regenerated with an added f projector that was set by agreement with VASP.", "r²SCAN puts the magnetic metals Cr, Fe and Co too low in energy beside many of their compounds, so one that has been made can seem unstable, most of all where that element is among its competing phases.", "r²SCAN can give a metal moments that are too large, or that the real one lacks, and can choose the wrong order."], "structure": {"cell": {"a": 8.905, "c": 3.584}, "sites": [["Ho", "1a", 0, 0, 0], ["Ho", "1d", "1/3", "2/3", 0.5], ["Co", "3j", 0.0986, 0.3931, 0], ["Co", "3j", 0.3937, 0.2143, 0], ["Co", "3k", 0.0488, 0.7662, 0.5], ["Co", "3k", 0.54, 0.1087, 0.5], ["P", "1e", "2/3", "1/3", 0], ["P", "3j", 0.0759, 0.6304, 0], ["P", "3k", 0.2629, 0.0412, 0.5]], "relaxed_in": "r²SCAN", "starting_structure": "a calculated one from the Materials Project"}, "values": {"plasma_frequency_eV": 1.44, "rms_fermi_velocity_1e5_m_per_s": 1.51, "resistivity_times_mean_free_path_1e-16_ohm_m2": 37.9, "lowest_plasma_frequency_eV": 1.14, "highest_plasma_frequency_eV": 1.91, "resistivity_times_mean_free_path_along_best_axis_1e-16_ohm_m2": 20.6, "resistivity_times_mean_free_path_along_worst_axis_1e-16_ohm_m2": 65.5, "spin_polarisation_of_current_percent": 39}, "ground_state": {"method": "r²SCAN", "program": "our DFT code", "energy_above_hull_meV_per_atom": 1, "magnetic_order_without_4f_moments": "ferromagnetic"}, "notes_on_the_results": {"notes": ["The plasma frequency is 1.14 eV in the ab plane and 1.91 along c, with a root mean square of 1.44.", "The resistivity times λ is 65.5 × 10⁻¹⁶ Ω m² in the ab plane and 20.6 along c, with a harmonic mean of 37.9.", "The mean plasma frequency is 1.20 eV for the majority spin and 0.79 eV for the minority spin, which add in squares. In these sums the two spins have 0.25 and 0.16 states per eV and atom, with root-mean-square velocities of 1.61 and 1.34 × 10⁵ m/s. With one relaxation time, the current's spin polarisation is 39%, in favour of the majority spin."]}, "run_times": {"this_property": ["Our DFT code, r²SCAN single point with band energies, 3 runs (21 atoms, 504 k-points, spin-polarised): from 52 s (bands at 42 k-points) to 2.6 min (bands at 320 k-points) on 16 vCPUs (AMD EPYC), summing to 5.0 min.", "BoltzTraP2, band interpolation and Boltzmann transport, 2 runs (21 atoms): 4 s (18 bands, 42 irreducible k-points) and 4 s (19 bands, 120 irreducible k-points) on 4 vCPUs (AMD EPYC).", "Together these used 80 vCPU-minutes."]}}